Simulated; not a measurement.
{"formula": "FeSb2O3Br2", "space_group": "P-1", "property": "effective masses", "method": {"name": "r²SCAN+U+rVV10 without spin–orbit coupling or phonons, as the bare bands' conductivity masses, averaged over each edge's carriers at 300 K", "program": "The DFT code and BoltzTraP2 26.3.1"}, "notes": ["A carrier's mass is the harmonic mean over directions.", "The distance to the next band is the least at one k-point, among the states within 0.1 eV of the edge.", "Spin–orbit coupling on its heavy atoms can change the masses markedly.", "The moments are held in their order, which a real crystal may have lost at 300 K. Another order, even of nearly the same energy, can halve or double a heavy mass.", "Values are capped at 50 mₑ. A heavier mass is only rough, and the interpolation's noise can make it far too light.", "These masses can depend strongly on the U, and with the same U two codes differed by a quarter in one of our tests. Real carriers in such a crystal may hop as small polarons, which are left out.", "The remaining notes are on the crystal's structure and ground state.", "In our tests on oxides, the gap in r²SCAN with a U missed measured ones by 0.5 eV on average, and was about as often too wide as too narrow.", "r²SCAN+U+rVV10 can choose the wrong magnetic order, or give one to a crystal that really has none."], "caution": "Some of these results are doubtful; see the notes after them.", "structure": {"cell": {"a": 5.359, "b": 8.002, "c": 7.822, "alpha": 89.14, "beta": 80.83, "gamma": 83.06}, "sites": [["Fe", "2i", 0.0198, 0.2873, 0.4789], ["Sb", "2i", 0.4016, 0.9761, 0.7002], ["Sb", "2i", 0.4321, 0.5284, 0.7094], ["O", "2i", 0.2721, 0.4644, 0.489], ["O", "2i", 0.2786, 0.7593, 0.6401], ["O", "2i", 0.2883, 0.0821, 0.4829], ["Br", "2i", 0.1545, 0.7784, 0.2046], ["Br", "2i", 0.2507, 0.292, 0.1282]], "relaxed_in": "r²SCAN+U+rVV10 (U = 2.5 eV on Fe)", "starting_structure": "a guess, made by putting other elements into another crystal's structure, and relaxing or resizing it with learned potentials"}, "values": {"electron_mass_mₑ": 0.78, "electron_masses_by_direction_mₑ": {"at 9° from [1−10]": 0.49, "at 18° from [110]": 0.76, "at 8° from the normal to the ab plane": 1.9}, "electron_mass_within_layers_mₑ": 0.6, "electron_density_of_states_mass_mₑ": 1.7, "effective_density_of_conduction_states_at_300_K_per_cm3": 5.4e+19, "distance_to_the_next_conduction_band_of_its_spin_eV": 0.11, "hole_mass_mₑ": 11, "hole_masses_by_direction_mₑ": {"at 27° from the normal to the bc plane": 6.5, "at 17° from c": 9.1, "at 9° from [110]": "over 50"}, "hole_mass_within_layers_mₑ": 12, "hole_density_of_states_mass_mₑ": 7.7, "effective_density_of_valence_states_at_300_K_per_cm3": 5.3e+20, "distance_to_the_next_valence_band_of_its_spin_eV": 0.0}, "ground_state": {"method": "r²SCAN+U+rVV10", "program": "dft", "energy_above_hull_meV_per_atom": 0, "magnetic_order": "antiferromagnetic"}, "notes_on_the_results": {"notes": ["Holes: 6.47 mₑ at 27° from the normal to the bc plane, 9.06 at 17° from c and 53 at 9° from [110], with a harmonic mean of 10.6. Within the layers the mass runs from 6.67 mₑ at 27° from [1−10] to 47.9 at 4° from [110], with a harmonic mean of 11.7. Their density-of-states mass, with all bands and valleys, is 7.65 mₑ. At the edge's own wavevector, the next band of its spin lies 0.07 eV lower. Among the states within 0.1 eV of the edge, that vertical distance falls to zero.", "The magnetic cell is twice as large as the crystal's primitive cell. That folds the bands, so the next band can be the same one, brought from another wavevector."], "on_the_method": {"known_error": "We have no test on magnets or on bands as narrow as its holes', whose masses depend strongly on the functional and the U, and whose real carriers often hop as small polarons."}}, "run_times": {"this_property": ["r²SCAN+U+rVV10 single point with band energies, 6 runs (32 atoms, 72 k-points, spin-polarised): from 34 s (bands at 46 k-points) to 8.7 min (bands at 320 k-points) on 16 vCPUs, summing to 24 min.", "BoltzTraP2, band interpolation and Boltzmann transport (32 atoms, 10 bands, 581 irreducible k-points): 30 s on 4 vCPUs (Intel Xeon).", "Together these used 6.3 vCPU-hours."]}}